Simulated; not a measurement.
{"formula": "Zr2Sb2S7", "space_group": "Imm2", "property": "refractive index and optical absorption", "method": {"name": "r²SCAN+rVV10 by independent particles, moved to HSE06's gap, without excitons, local fields, phonons or spin–orbit coupling", "program": "dft", "known_error": "In our tests on 54 crystals with direct gaps over 1.2 eV, it missed the refractive index measured below the gap by 3% on average, while Abbe numbers were about a quarter too high, and absorption near the edge was often only half the measured."}, "notes": ["If p, d or f levels of Sb form a band edge, spin–orbit coupling mixes them, which can brighten a weak or forbidden transition, though not one that parity forbids, and can shrink the spread between polarisations.", "The onsets share the error of HSE06's gap. In our tests on 150 semiconductors to which it gave 1 to 4 eV, HSE06 missed the measured gap by 0.3 eV on average, and was up to about 1 eV too narrow in ionic ones.", "Coordinates of k are in the reciprocal axes of the conventional cell.", "The remaining notes are on the crystal's structure and ground state.", "Without spin–orbit coupling, a narrow gap in r²SCAN+rVV10 of a compound of Sb, Te, Hg or Tl can be too wide as well as too narrow."], "caution": "Some of these results are doubtful; see the notes after them.", "values": {"refractive_index_at_long_wavelengths": 2.93, "electronic_permittivity": 8.59, "refractive_index_at_589_nm": 3.45, "refractive_index_at_589_nm_by_polarisation": {"along a": 3.33, "along b": 3.94, "along c": 3.01}, "birefringence_at_long_wavelengths": 0.529, "birefringence_at_589_nm": 0.934, "abbe_number": null, "onset_of_direct_absorption_at_1_per_μm_eV": 1.69, "onset_above_band_gap_eV": 0.09, "onset_of_direct_absorption_at_10_per_μm_eV": 2.27, "direct_absorption_at_589_nm_per_μm": 3.1, "efficiency_of_an_ideal_solar_cell_0.5_μm_thick_by_direct_absorption_percent": 27.0}, "structure": {"cell": {"a": 3.691, "b": 13.596, "c": 11.234}, "sites": [["Zr", "2a", 0, 0, 0], ["Zr", "2b", 0, 0.5, 0.2041], ["Sb", "4d", 0, 0.216, 0.4916], ["S", "2a", 0, 0, 0.5397], ["S", "4d", 0, 0.1119, 0.8238], ["S", "4d", 0, 0.3076, 0.1375], ["S", "4d", 0, 0.3884, 0.586]], "relaxed_in": "r²SCAN+rVV10", "starting_structure": "a calculated one from the Alexandria database"}, "ground_state": {"method": "r²SCAN+rVV10", "program": "dft", "energy_above_hull_meV_per_atom": 88, "magnetic_order": "none"}, "notes_on_the_results": {"notes": ["Every transition is moved up by 0.50 eV, which makes the least direct gap 1.66 eV, as in HSE06. The band gap in HSE06 is 1.61 eV, and without phonons nothing is absorbed between the two.", "The transition across r²SCAN+rVV10's least direct gap, at a point near k = (0, 0, 0.5), is weak: its Kane energy 2|p|²/m is 0.14 eV, as a mean over polarisations (0.00 along a, 0.42 along b and 0.00 along c). The first transition at that point whose mean Kane energy is 1 eV or more lies 0.80 eV higher.", "Some polarisation reaches 1 per μm at 1.67 eV, and at 2.19 eV all of them do, a spread of 0.52 eV. By axis, it is first reached at 2.19 eV along a, 1.67 eV along b and 1.70 eV along c.", "Up to 9 eV, the mean ε₂, smoothed by 0.1 eV, has peaks of 8.5 at 3.3 eV, 11 at 4.1 eV and 10 at 5.9 eV.", "Light of 589 nm lies above the direct gap, so the index there is the real part of a complex one, which we haven't tested and which can change fast with the wavelength. The mean index rises by 0.0728 from 656 to 486 nm, for an Abbe number of 33.7, which doesn't count, since the crystal absorbs at or near those wavelengths.", "Sunlight (AM1.5G) offers 25.3 mA/cm² above the band gap of 1.61 eV, of which a film 500 nm thick on a mirror, with no reflection at its front, absorbs 22.5 by direct transitions. With only the radiative loss of a perfect absorber with that gap, a film's efficiency would be 27.0%.", "The remaining notes are on the crystal's structure and ground state.", "The crystal's relaxation moved far from the starting structure."]}, "run_times": {"this_property": ["HSE06 single point with band energies (11 atoms, 81 k-points, bands at 6 k-points): 42 s on 16 vCPUs (AMD EPYC).", "r²SCAN+rVV10 single point with independent-particle optics (11 atoms, 81 k-points, 110 bands, k·p interpolation between the k-points): 53 s on 4 vCPUs (AMD EPYC).", "r²SCAN+rVV10 single point with independent-particle optics (11 atoms, 81 k-points, 1 k-point for the optics, 27 empty bands): 39 s on 4 vCPUs (AMD EPYC).", "Together these used 17 vCPU-minutes."]}}